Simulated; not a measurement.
{"formula": "LaNiCuSi2", "space_group": "P4/nmm", "property": "surface energy and work function", "of": {"face": "(1 1 2)", "termination": "Ni, with Si at 0.09 Å beneath it as cut"}, "method": {"name": "r²SCAN on a slab", "program": "dft", "known_error": "In our r²SCAN tests, work functions were 0.2 eV too low on average and up to 0.7 (37 faces of 16 crystals), and five elements' mean surface energies within 21% of measurement; compounds' are untested."}, "notes": ["The slab has no spin, so any moment that Ni would take up at the face is left out.", "The surface stress is rough: in our test on one face of a metal, it went from 0.8 to 1.9 N/m with the mesh and the thickness.", "The cut breaks 12.1 La–Si (3.13 to 3.17 Å), 6.1 Cu–Si (2.45 Å), 6.1 La–Cu (3.22 Å), 6.1 La–Ni (3.17 Å), 6.1 Ni–Si (2.35 Å) and 3.0 Cu–Cu (2.91 Å) bonds per nm², for the two new faces together.", "The slab is bare and stoichiometric. A learned potential (PET-OMat) chose its cut and starting positions, from which r²SCAN relaxed it. A reconstruction may have been missed, and no other thickness was tried."], "caution": "The crystal's structure or ground state is in some doubt; see the notes after the results.", "structure": {"origin_choice": 2, "cell": {"a": 4.112, "c": 9.76}, "sites": [["La", "2c", 0.25, 0.25, 0.2533], ["Ni", "2c", 0.25, 0.25, 0.617], ["Cu", "2a", 0.75, 0.25, 0], ["Si", "2b", 0.75, 0.25, 0.5], ["Si", "2c", 0.25, 0.25, 0.8641]], "relaxed_in": "r²SCAN", "starting_structure": "a guess, made by putting other elements into another crystal's structure, and relaxing or resizing it with learned potentials", "slab": {"atoms": 50, "thickness_A": 12.5, "surface_cell": {"a": 5.82, "b": 11.36, "gamma": 90.0}}}, "values": {"surface_energy_J_per_m2": 1.36, "work_function_eV": 3.65, "tensile_surface_stress_averaged_over_directions_N_per_m": 0.5, "outer_atoms_move_out_from_slab_middle_A": {"Ni": -0.46}}, "ground_state": {"method": "r²SCAN", "program": "dft", "energy_above_hull_meV_per_atom": 0, "magnetic_order": "none"}, "notes_on_the_results": {"notes": ["The remaining notes are on the crystal's structure and ground state.", "Learned potentials relaxed some other structures of this formula and put them higher, and DFT didn't calculate them, so one may still be lower."]}, "run_times": {"this_property": ["The learned potential PET-OMat, first guess at the structure, which DFT may not use (10 atoms): 11 s on 4 vCPUs (AMD EPYC).", "The learned potential PET-OMat, screening and relaxations of candidate slabs, 3 runs (at most 112 atoms): from 24 s (1 face) to 4.3 min (13 faces) on 16 vCPUs (AMD EPYC), summing to 5.6 min.", "r²SCAN relaxation in a fixed cell, 4 runs (cell with vacuum): from 14 s (20 atoms, 81 k-points, 5 steps) to 80 s (50 atoms, 28 k-points, 6 steps) on 16 vCPUs, summing to 3.0 min.", "r²SCAN single point, 8 runs: from 7 s (10 atoms, 1,372 k-points) to 96 s (40 atoms, 100 k-points, cell with vacuum) on 16 vCPUs, summing to 4.8 min.", "Together these used 3.6 vCPU-hours.", "These runs were for 4 cuts of its faces together."]}}